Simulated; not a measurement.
{"material": "ScSn₂ on SiGe(110)", "family": "metallic compounds on silicon and germanium", "design": {"semiconductor": "SiGe", "face": "(110)", "contact": "ScSn2"}, "name": "ScSn₂ on SiGe(110)", "semiconductor": "SiGe", "semiconductor_face": "(110)", "contact": "ScSn2", "contact_structure": "relaxed from COD 2003934", "contact_space_group": "I4_1/amd", "spin": "none, so any magnetic order is left out", "terminating_element": null, "segregated_element": null, "method": "Periodic cells of alternating semiconductor and contact, each with two interfaces and its own orientation of the contact, which takes the strain. The learned potential PET-MAD chose each cell's endings and arrangement. Our DFT code then relaxed all but the semiconductor's middle in r²SCAN (PAW, 480 eV). A barrier joins r²SCAN's Fermi level to the bulk's HSE06 band edges through the electrostatic potential in that middle, with spin–orbit coupling in the valence edge. It and the interface energy are means of the cell's two interfaces. The interface energy is against the bulk semiconductor and the strained contact, whose strain energy is the learned potential's, at the chemical potentials given, which are in the middle of any range that is left free, and against the pure element for any added atoms. That with no reservoir has each cell at the potentials that favour it least, of those that the two crystals allow. A relaxation has settled once its forces are under 0.12 eV/Å and the next step promises under 0.03 eV, or once they are under 0.35 eV/Å and two steps have gained under 0.03 eV.", "check_against_measurements": {"summary": "This method failed its comparison with measurements on such contacts. Against published barriers of 12 compound contacts on Si and Ge, half of them sputtered nitrides and most with one reading, it was 0.30 eV off (root mean square). The difference between two contacts was 0.36 eV off, which is worse than the 0.26 eV of predicting none, and had the right sign in only 7 of 18 pairs that differ by 0.2 eV or more. Three of the nitrides, including the worst miss, had an amorphous layer at the interface, which the calculation lacks, but it fails without them too. SiGe and interface energies are unchecked. So these values are this method's, and aren't known to be a real contact's.", "properties": {}}, "notes": ["with one cell, the barrier is that of the arrangement found, and another search could give a different one", "every interface is clean and at 0 K; the search lets the outer 3 to 4 Å of each crystal mix, which for a reactive metal can take up most or all of the contact, as that may be only 11 Å thick", "the search is short and can miss the lowest arrangement, and the barriers have no image lowering or band bending", "the k-mesh is shifted to leave out the zone's centre, so states at a band's very edge aren't sampled; a negative barrier means that the Fermi level lies in the band, and its size is rough", "VASP supplied the band edges' small steps from the k-mesh to the true extrema, and the spin–orbit shift", "SiGe is an ordered crystal, which stands for the alloy with equal parts"], "electron_barrier_eV": 0.52, "hole_barrier_eV": 0.52, "hse06_band_gap_eV": 1.03, "interface_energy_J_per_m2": 0.45, "interface_energy_with_no_reservoir_J_per_m2": 1.1, "values_are": "means over the cells", "cells_without_a_result": 0, "barrier_standard_error_eV": 0.14, "barrier_standard_error_is": "from the 0.14 eV by which such a contact's cells usually scatter", "chemical_potentials_against_the_elements_eV": {"Si": 0.01, "Ge": 0.01, "Sc": -0.86, "Sn": -0.42}, "cells": [{"contact_face": "(001)", "contact_strains_percent": [3.4, -2.5], "area_angstrom2": 108.7, "formula": "Ge65Sc40Si65Sn60", "electron_barrier_eV": 0.52, "hole_barrier_eV": 0.52, "interface_energy_J_per_m2": 0.45, "k_mesh": [4, 2, 1], "largest_force_eV_per_angstrom": 0.054, "relaxation_settled": true, "thickest_mixed_layer_angstrom": 0.1, "contact_atoms": 100, "contact_atoms_over_3.6_angstrom_from_the_semiconductors": 74, "structure_from_the_learned_potential": {"lattice_angstrom": [[-7.841, 5.545, 0.0], [-3.921, -11.089, 0.0], [2.165, 2.902, 47.276]], "species": ["Sc", "Sc", "Sc", "Sc", "Sc", "Sc", "Sn", "Sn", "Sn", "Sn", "Sn", "Sn", "Sn", "Sn", "Sn", "Sn", "Sn", "Sn", "Sc", "Sc", "Sc", "Sc", "Sc", "Sc", "Sc", "Sc", "Si", "Si", "Ge", "Ge", "Ge", "Si", "Ge", "Ge", "Si", "Si", "Ge", "Si", "Ge", "Si", "Ge", "Ge", "Si", "Si", "Ge", "Si", "Si", "Si", "Si", "Si", "Ge", "Ge", "Si", "Ge", "Ge", "Ge", "Si", "Si", "Si", "Si", "Si", "Ge", "Ge", "Ge", "Ge", "Ge", "Si", "Si", "Si", "Si", "Si", "Ge", "Ge", "Ge", "Ge", "Ge", "Si", "Si", "Si", "Si", "Si", "Ge", "Ge", "Ge", "Ge", "Ge", "Si", "Si", "Si", "Si", "Si", "Ge", "Ge", "Ge", "Ge", "Ge", "Si", "Si", "Si", "Si", "Si", "Ge", "Ge", "Ge", "Ge", "Ge", "Si", "Si", "Si", "Si", "Si", "Ge", "Ge", "Ge", "Ge", "Ge", "Si", "Si", "Si", "Si", "Si", "Ge", "Ge", "Ge", "Ge", "Ge", "Ge", "Ge", "Si", "Ge", "Si", "Ge", "Ge", "Si", "Si", "Si", "Si", "Ge", "Si", "Si", "Ge", "Ge", "Ge", "Si", "Si", "Ge", "Si", "Ge", "Ge", "Si", "Ge", "Ge", "Si", "Si", "Si", "Sc", "Sc", "Ge", "Sc", "Sc", "Sc", "Sc", "Sc", "Sn", "Sn", "Sc", "Sn", "Sn", "Sn", "Sn", "Sn", "Sn", "Sn", "Sn", "Sn", "Sn", "Sc", "Sc", "Sc", "Sc", "Sc", "Sc", "Sn", "Sn", "Sn", "Sn", "Sn", "Sn", "Sn", "Sn", "Sn", "Sn", "Sn", "Sn", "Sc", "Sc", "Sc", "Sc", "Sc", "Sc", "Sn", "Sn", "Sn", "Sn", "Sn", "Sn", "Sn", "Sn", "Sn", "Sn", "Sn", "Sn", "Sc", "Sc", "Sc", "Sc", "Sc", "Sc", "Sn", "Sn", "Sn", "Sn", "Sn", "Sn", "Sn", "Sn", "Sn", "Sn", "Sn", "Sn"], "cartesian_positions_angstrom": [[-4.74, -10.173, -17.451], [-6.707, 2.663, -17.424], [-6.725, -6.522, -17.406], [-4.755, -1.03, -17.375], [-8.683, -2.847, -17.346], [-2.798, -4.639, -17.337], [-9.653, -5.632, -17.026], [-7.69, -0.092, -16.978], [-3.743, 1.722, -16.844], [-1.849, -1.855, -16.799], [-5.747, -3.801, -16.788], [-3.789, -7.348, -16.761], [-10.626, -3.836, -14.914], [-8.69, 1.666, -14.892], [-8.645, -7.399, -14.89], [-6.724, -1.866, -14.85], [-2.652, 0.003, -14.581], [-4.703, -5.527, -14.533], [-7.626, 4.444, -14.612], [-5.758, -8.278, -14.508], [-5.606, 0.87, -14.341], [-3.828, -2.725, -14.2], [-9.648, -1.113, -14.145], [-7.659, -4.6, -14.001], [-3.837, -9.796, -12.232], [-8.001, 1.348, -12.112], [-5.702, 2.703, -12.008], [-5.928, -3.021, -12.001], [-4.169, -1.2, -11.94], [-3.71, -6.851, -11.929], [-7.803, -6.691, -11.949], [-2.168, -2.608, -11.814], [-7.802, 4.14, -11.84], [-7.685, -1.349, -11.839], [-9.508, -2.872, -11.792], [-5.872, -8.186, -11.789], [-5.863, -4.186, -9.871], [-3.979, 0.009, -9.881], [-5.882, 1.471, -9.843], [-3.905, -5.576, -9.87], [-1.969, 1.379, -9.87], [-2.027, -4.103, -9.808], [-7.795, -5.596, -9.804], [-7.818, 5.484, -9.798], [-9.733, -4.191, -9.756], [-7.846, 0.011, -9.746], [-5.856, -2.794, -7.898], [-5.867, -8.351, -7.865], [-5.868, 2.782, -7.844], [-1.973, -2.756, -7.841], [-3.926, -1.364, -7.885], [-3.926, -6.932, -7.879], [-9.815, -2.769, -7.832], [-7.816, -6.948, -7.837], [-7.831, -1.411, -7.816], [-7.836, 4.145, -7.805], [-3.927, -0.003, -5.895], [-7.824, -5.55, -5.884], [0.003, 0.015, -5.868], [-3.927, -5.553, -5.898], [-7.84, 0.005, -5.876], [-5.874, -4.147, -5.898], [-5.881, 1.39, -5.884], [-1.966, -4.159, -5.885], [-1.962, 1.382, -5.883], [-9.786, -4.161, -5.877], [-5.881, -8.317, -3.921], [-5.881, -2.772, -3.921], [-9.802, -2.772, -3.921], [-1.96, -2.772, -3.921], [-5.881, 2.772, -3.921], [-3.921, -1.386, -3.921], [-7.841, -6.931, -3.921], [-7.841, 4.158, -3.921], [-3.921, -6.931, -3.921], [-7.841, -1.386, -3.921], [-3.921, -5.545, -1.96], [-3.921, 0.0, -1.96], [-7.841, 0.0, -1.96], [-11.762, -5.545, -1.96], [-7.841, -5.545, -1.96], [-1.96, 1.386, -1.96], [-5.881, -4.158, -1.96], [-9.802, -4.158, -1.96], [-1.96, -4.158, -1.96], [-5.881, 1.386, -1.96], [-1.96, -2.772, 0.0], [-5.881, -8.317, 0.0], [-5.881, 2.772, 0.0], [-9.802, -2.772, 0.0], [-5.881, -2.772, 0.0], [-3.921, -6.931, 0.0], [-3.921, -1.386, 0.0], [-7.841, -1.386, 0.0], [-7.841, 4.158, 0.0], [-7.841, -6.931, 0.0], [-11.762, -5.545, 1.96], [-3.921, -5.545, 1.96], [-7.841, -5.545, 1.96], [-7.841, 0.0, 1.96], [-3.921, 0.0, 1.96], [-1.96, -4.158, 1.96], [-1.96, 1.386, 1.96], [-5.881, 1.386, 1.96], [-9.802, -4.158, 1.96], [-5.881, -4.158, 1.96], [-9.802, -2.772, 3.921], [-1.96, -2.772, 3.921], [-5.881, -2.772, 3.921], [-5.881, 2.772, 3.921], [-5.881, -8.317, 3.921], [-7.841, 4.158, 3.921], [-3.921, -6.931, 3.921], [-7.841, -6.931, 3.921], [-7.841, -1.386, 3.921], [-3.921, -1.386, 3.921], [-7.848, -0.013, 5.908], [0.007, 0.006, 5.877], [-3.929, 0.002, 5.877], [-7.841, -5.564, 5.905], [-3.929, -5.538, 5.869], [-9.788, -4.161, 5.887], [-1.96, -4.159, 5.883], [-5.894, -4.156, 5.901], [-5.888, 1.375, 5.86], [-1.963, 1.384, 5.888], [-3.911, -6.992, 7.777], [-3.957, -1.403, 7.82], [-5.886, 2.787, 7.795], [-7.844, 4.175, 7.842], [-1.978, -2.738, 7.819], [-7.84, -1.388, 7.896], [-7.835, -6.92, 7.908], [-9.769, -2.799, 7.869], [-5.902, -8.345, 7.876], [-5.897, -2.798, 7.895], [-3.931, -5.611, 9.706], [-5.901, 1.381, 9.717], [-11.698, -5.529, 9.798], [-3.934, -0.08, 9.818], [-1.934, -4.048, 9.798], [-1.962, 1.296, 9.807], [-9.758, -4.124, 9.869], [-7.945, -0.034, 9.911], [-7.838, -5.571, 9.921], [-5.891, -4.159, 9.898], [-5.883, 2.758, 11.711], [-4.025, -7.114, 11.74], [-3.804, -1.407, 11.842], [-5.937, -8.505, 11.824], [-7.789, -6.972, 11.895], [-7.653, 4.438, 11.907], [-5.822, -2.83, 11.983], [-9.891, -2.96, 11.998], [-1.676, -2.664, 12.009], [-3.582, -4.465, 12.084], [-6.157, -0.036, 12.122], [-8.903, -0.686, 12.162], [-11.354, -4.527, 14.021], [-7.704, -2.523, 14.047], [-5.611, -6.45, 14.074], [-5.581, 2.86, 14.349], [-9.33, 1.039, 14.386], [-8.465, -5.407, 14.406], [-2.595, 1.804, 14.436], [-3.57, -0.936, 14.557], [-4.643, -3.705, 14.746], [-2.714, -7.226, 14.771], [-8.458, 3.806, 14.822], [-6.458, 0.084, 14.967], [-7.478, -7.318, 16.536], [-9.453, -3.621, 16.681], [-1.613, 0.151, 16.815], [-5.515, -1.838, 16.912], [-3.561, -5.434, 16.914], [-7.502, 1.957, 16.948], [-6.541, -4.575, 17.226], [-4.571, -8.205, 17.248], [-10.402, -6.349, 17.281], [-8.471, -0.873, 17.32], [-2.578, -2.685, 17.374], [-4.562, 1.024, 17.389], [-5.524, -6.382, 19.66], [-11.386, -4.529, 19.655], [-5.528, 2.849, 19.698], [-3.564, -0.833, 19.71], [-9.455, 1.012, 19.716], [-7.51, -2.71, 19.687], [-10.432, -1.764, 19.673], [-8.453, -5.488, 19.628], [-6.501, -9.147, 19.666], [-8.47, 3.798, 19.688], [-6.519, 0.064, 19.692], [-4.563, -3.609, 19.709], [-3.584, -5.472, 22.045], [-9.447, -3.631, 22.041], [-7.486, -7.316, 22.054], [-1.603, 0.08, 22.044], [-7.479, 1.922, 22.048], [-5.535, -1.777, 22.059], [-4.548, -8.243, 22.579], [-10.43, -6.393, 22.58], [-4.549, 1.001, 22.589], [-2.589, -2.699, 22.6], [-8.479, -0.855, 22.591], [-6.518, -4.548, 22.59], [-10.436, -1.774, 24.622], [-8.476, -5.473, 24.619], [-6.513, -9.167, 24.62], [-8.467, 3.772, 24.63], [-6.51, 0.076, 24.624], [-4.555, -3.62, 24.629], [-5.522, -6.399, 25.15], [-11.419, -4.545, 25.15], [-5.536, 2.85, 25.165], [-3.559, -0.85, 25.146], [-9.453, 1.001, 25.143], [-7.499, -2.696, 25.159], [-4.546, -8.248, 27.535], [-10.44, -6.362, 27.535], [-4.543, 0.97, 27.52], [-2.565, -2.709, 27.536], [-8.447, -0.822, 27.524], [-6.493, -4.577, 27.513], [-3.558, -5.474, 27.502], [-9.431, -3.606, 27.503], [-7.498, -7.342, 27.507], [-1.621, 0.068, 27.522], [-7.468, 1.94, 27.52], [-5.511, -1.792, 27.498]]}, "structure_relaxed_in_r2scan": {"lattice_angstrom": [[-7.841, 5.545, 0.0], [-3.921, -11.089, 0.0], [2.147, 2.92, 47.243]], "species": ["Sc", "Sc", "Sc", "Sc", "Sc", "Sc", "Sn", "Sn", "Sn", "Sn", "Sn", "Sn", "Sn", "Sn", "Sn", "Sn", "Sn", "Sn", "Sc", "Sc", "Sc", "Sc", "Sc", "Sc", "Sc", "Sc", "Si", "Si", "Ge", "Ge", "Ge", "Si", "Ge", "Ge", "Si", "Si", "Ge", "Si", "Ge", "Si", "Ge", "Ge", "Si", "Si", "Ge", "Si", "Si", "Si", "Si", "Si", "Ge", "Ge", "Si", "Ge", "Ge", "Ge", "Si", "Si", "Si", "Si", "Si", "Ge", "Ge", "Ge", "Ge", "Ge", "Si", "Si", "Si", "Si", "Si", "Ge", "Ge", "Ge", "Ge", "Ge", "Si", "Si", "Si", "Si", "Si", "Ge", "Ge", "Ge", "Ge", "Ge", "Si", "Si", "Si", "Si", "Si", "Ge", "Ge", "Ge", "Ge", "Ge", "Si", "Si", "Si", "Si", "Si", "Ge", "Ge", "Ge", "Ge", "Ge", "Si", "Si", "Si", "Si", "Si", "Ge", "Ge", "Ge", "Ge", "Ge", "Si", "Si", "Si", "Si", "Si", "Ge", "Ge", "Ge", "Ge", "Ge", "Ge", "Ge", "Si", "Ge", "Si", "Ge", "Ge", "Si", "Si", "Si", "Si", "Ge", "Si", "Si", "Ge", "Ge", "Ge", "Si", "Si", "Ge", "Si", "Ge", "Ge", "Si", "Ge", "Ge", "Si", "Si", "Si", "Sc", "Sc", "Ge", "Sc", "Sc", "Sc", "Sc", "Sc", "Sn", "Sn", "Sc", "Sn", "Sn", "Sn", "Sn", "Sn", "Sn", "Sn", "Sn", "Sn", "Sn", "Sc", "Sc", "Sc", "Sc", "Sc", "Sc", "Sn", "Sn", "Sn", "Sn", "Sn", "Sn", "Sn", "Sn", "Sn", "Sn", "Sn", "Sn", "Sc", "Sc", "Sc", "Sc", "Sc", "Sc", "Sn", "Sn", "Sn", "Sn", "Sn", "Sn", "Sn", "Sn", "Sn", "Sn", "Sn", "Sn", "Sc", "Sc", "Sc", "Sc", "Sc", "Sc", "Sn", "Sn", "Sn", "Sn", "Sn", "Sn", "Sn", "Sn", "Sn", "Sn", "Sn", "Sn"], "cartesian_positions_angstrom": [[-4.736, -10.205, -17.428], [-6.67, 2.645, -17.412], [-6.725, -6.516, -17.406], [-4.753, -1.026, -17.379], [-8.653, -2.854, -17.36], [-2.797, -4.666, -17.332], [-9.647, -5.627, -17.044], [-7.681, -0.096, -16.959], [-3.731, 1.728, -16.922], [-1.827, -1.898, -16.853], [-5.72, -3.805, -16.788], [-3.785, -7.38, -16.795], [-10.61, -3.844, -14.911], [-8.689, 1.659, -14.881], [-8.648, -7.415, -14.913], [-6.715, -1.878, -14.857], [-2.661, -0.012, -14.694], [-4.682, -5.537, -14.544], [-7.642, 4.452, -14.608], [-5.763, -8.29, -14.54], [-5.59, 0.864, -14.345], [-3.804, -2.723, -14.203], [-9.65, -1.145, -14.128], [-7.622, -4.64, -14.051], [-3.842, -9.769, -12.218], [-8.029, 1.352, -12.075], [-5.727, 2.73, -12.005], [-5.962, -3.033, -11.969], [-4.232, -1.21, -11.938], [-3.708, -6.846, -11.873], [-7.817, -6.675, -11.945], [-2.188, -2.569, -11.789], [-7.829, 4.167, -11.824], [-7.702, -1.335, -11.814], [-9.533, -2.818, -11.726], [-5.871, -8.154, -11.784], [-5.872, -4.176, -9.85], [-3.985, 0.009, -9.876], [-5.887, 1.478, -9.838], [-3.901, -5.556, -9.845], [-1.977, 1.4, -9.877], [-2.023, -4.07, -9.799], [-7.791, -5.608, -9.775], [-7.825, 5.499, -9.777], [-9.733, -4.201, -9.75], [-7.846, 0.025, -9.722], [-5.857, -2.79, -7.884], [-5.864, -8.345, -7.863], [-5.875, 2.784, -7.838], [-1.969, -2.742, -7.829], [-3.929, -1.354, -7.878], [-3.923, -6.927, -7.871], [-9.816, -2.771, -7.833], [-7.822, -6.956, -7.82], [-7.834, -1.415, -7.811], [-7.835, 4.155, -7.793], [-3.924, 0.001, -5.893], [-7.823, -5.549, -5.879], [0.006, 0.021, -5.862], [-3.924, -5.551, -5.894], [-7.842, 0.004, -5.875], [-5.873, -4.146, -5.893], [-5.885, 1.387, -5.884], [-1.967, -4.157, -5.884], [-1.961, 1.386, -5.885], [-9.785, -4.16, -5.876], [-5.881, -8.317, -3.921], [-5.881, -2.772, -3.921], [-9.802, -2.772, -3.921], [-1.96, -2.772, -3.921], [-5.881, 2.772, -3.921], [-3.921, -1.386, -3.921], [-7.841, -6.931, -3.921], [-7.841, 4.158, -3.921], [-3.921, -6.931, -3.921], [-7.841, -1.386, -3.921], [-3.921, -5.545, -1.96], [-3.921, 0.0, -1.96], [-7.841, 0.0, -1.96], [-11.762, -5.545, -1.96], [-7.841, -5.545, -1.96], [-1.96, 1.386, -1.96], [-5.881, -4.158, -1.96], [-9.802, -4.158, -1.96], [-1.96, -4.158, -1.96], [-5.881, 1.386, -1.96], [-1.96, -2.772, 0.0], [-5.881, -8.317, 0.0], [-5.881, 2.772, 0.0], [-9.802, -2.772, 0.0], [-5.881, -2.772, 0.0], [-3.921, -6.931, 0.0], [-3.921, -1.386, 0.0], [-7.841, -1.386, 0.0], [-7.841, 4.158, 0.0], [-7.841, -6.931, 0.0], [-11.762, -5.545, 1.96], [-3.921, -5.545, 1.96], [-7.841, -5.545, 1.96], [-7.841, 0.0, 1.96], [-3.921, 0.0, 1.96], [-1.96, -4.158, 1.96], [-1.96, 1.386, 1.96], [-5.881, 1.386, 1.96], [-9.802, -4.158, 1.96], [-5.881, -4.158, 1.96], [-9.802, -2.772, 3.921], [-1.96, -2.772, 3.921], [-5.881, -2.772, 3.921], [-5.881, 2.772, 3.921], [-5.881, -8.317, 3.921], [-7.841, 4.158, 3.921], [-3.921, -6.931, 3.921], [-7.841, -6.931, 3.921], [-7.841, -1.386, 3.921], [-3.921, -1.386, 3.921], [-7.842, -0.005, 5.905], [0.008, 0.008, 5.872], [-3.927, 0.004, 5.876], [-7.838, -5.563, 5.901], [-3.925, -5.538, 5.867], [-9.787, -4.161, 5.881], [-1.96, -4.157, 5.887], [-5.892, -4.157, 5.899], [-5.885, 1.379, 5.863], [-1.962, 1.385, 5.893], [-3.91, -6.99, 7.772], [-3.953, -1.389, 7.822], [-5.883, 2.79, 7.794], [-7.838, 4.18, 7.833], [-1.974, -2.726, 7.819], [-7.839, -1.384, 7.887], [-7.832, -6.922, 7.901], [-9.768, -2.793, 7.852], [-5.899, -8.342, 7.884], [-5.889, -2.791, 7.885], [-3.925, -5.588, 9.681], [-5.903, 1.387, 9.731], [-11.681, -5.536, 9.79], [-3.923, -0.072, 9.816], [-1.938, -4.044, 9.794], [-1.948, 1.299, 9.822], [-9.754, -4.102, 9.854], [-7.951, -0.032, 9.89], [-7.837, -5.554, 9.893], [-5.889, -4.143, 9.886], [-5.869, 2.779, 11.708], [-3.998, -7.059, 11.715], [-3.803, -1.398, 11.831], [-5.926, -8.439, 11.805], [-7.803, -6.946, 11.879], [-7.643, 4.456, 11.912], [-5.83, -2.818, 11.964], [-9.904, -2.963, 11.989], [-1.672, -2.643, 12.018], [-3.605, -4.415, 12.045], [-6.14, -0.018, 12.115], [-8.874, -0.7, 12.174], [-11.333, -4.552, 14.072], [-7.689, -2.534, 14.063], [-5.624, -6.493, 14.012], [-5.612, 2.873, 14.363], [-9.335, 1.036, 14.375], [-8.467, -5.414, 14.412], [-2.586, 1.788, 14.47], [-3.577, -0.967, 14.547], [-4.646, -3.74, 14.746], [-2.699, -7.249, 14.799], [-8.468, 3.801, 14.869], [-6.467, 0.084, 14.961], [-7.472, -7.33, 16.558], [-9.445, -3.626, 16.701], [-1.624, 0.155, 16.866], [-5.535, -1.843, 16.914], [-3.563, -5.442, 16.924], [-7.5, 1.941, 16.971], [-6.535, -4.59, 17.223], [-4.56, -8.208, 17.268], [-10.42, -6.351, 17.295], [-8.48, -0.867, 17.325], [-2.577, -2.684, 17.366], [-4.562, 1.012, 17.362], [-5.549, -6.39, 19.662], [-11.382, -4.537, 19.66], [-5.503, 2.835, 19.684], [-3.548, -0.842, 19.707], [-9.457, 1.003, 19.721], [-7.527, -2.721, 19.677], [-10.436, -1.771, 19.69], [-8.456, -5.496, 19.627], [-6.49, -9.154, 19.67], [-8.452, 3.786, 19.69], [-6.508, 0.051, 19.684], [-4.554, -3.617, 19.714], [-3.58, -5.471, 22.045], [-9.444, -3.632, 22.045], [-7.499, -7.315, 22.056], [-1.605, 0.077, 22.051], [-7.472, 1.922, 22.045], [-5.528, -1.773, 22.051], [-4.548, -8.242, 22.557], [-10.428, -6.394, 22.577], [-4.546, 0.999, 22.593], [-2.581, -2.7, 22.592], [-8.469, -0.849, 22.578], [-6.515, -4.545, 22.562], [-10.429, -1.779, 24.593], [-8.471, -5.468, 24.605], [-6.504, -9.16, 24.608], [-8.462, 3.765, 24.619], [-6.511, 0.082, 24.615], [-4.555, -3.618, 24.594], [-5.519, -6.395, 25.126], [-11.41, -4.552, 25.127], [-5.531, 2.855, 25.144], [-3.555, -0.848, 25.13], [-9.459, 0.993, 25.124], [-7.497, -2.69, 25.133], [-4.551, -8.261, 27.508], [-10.436, -6.377, 27.511], [-4.536, 0.993, 27.49], [-2.575, -2.719, 27.511], [-8.46, -0.823, 27.515], [-6.495, -4.548, 27.478], [-3.559, -5.482, 27.484], [-9.442, -3.611, 27.474], [-7.483, -7.321, 27.474], [-1.617, 0.06, 27.503], [-7.482, 1.936, 27.494], [-5.505, -1.767, 27.474]]}}], "notes_on_the_results": {"notes": ["the search could add or remove atoms at the chemical potentials given, as if from a reservoir, and the interface energy includes what that gained; had the two crystals been their only source, with pure elements left over, the same cells would give 1.10 J/m², or less if those elements reacted in turn"]}, "run_times": ["structure search with the learned potential PET-MAD (230 atoms): 926 s on 16 vCPUs (AMD EPYC).", "r²SCAN relaxation in our DFT code (230 atoms): 321 s on 60 vCPUs (Intel Xeon).", "r²SCAN single point in our DFT code (230 atoms): 647 s on 60 vCPUs (AMD EPYC)."]}